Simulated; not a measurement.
{"formula": "NaSr3SbO6", "space_group": "R-3c", "property": "band gap under pressure", "method": {"name": "r²SCAN, from cells of slightly less and more volume with the shape and atoms relaxed, at 0 K", "program": "dft", "known_error": "In our tests of r²SCAN on nine mostly stiff crystals without moments, the gap's dE/d ln V was on average 1.0 eV from the measured one and its dE/dP 7 meV per GPa, though a soft crystal's error per GPa can be many times that."}, "notes": ["The slopes leave out spin–orbit coupling, which can change them.", "The remaining notes are on the crystal's structure and ground state.", "The gap in r²SCAN is typically 20 to 30% too narrow, by our tests."], "structure": {"cell": {"a": 9.777, "c": 11.587}, "sites": [["Na", "6a", 0, 0, 0.25], ["Sr", "18e", 0.3511, 0, 0.25], ["Sb", "6b", 0, 0, 0], ["O", "36f", 0.0249, 0.179, 0.4002]], "relaxed_in": "r²SCAN", "starting_structure": "a calculated one from the Materials Project"}, "values": {"gap_slope_with_pressure_meV_per_GPa": 64.3, "gap_slope_with_log_volume_eV": -6.37, "least_direct_gap_slope_with_log_volume_eV": -6.58, "hydrostatic_bulk_modulus_GPa": 99.0}, "ground_state": {"method": "r²SCAN", "program": "dft", "energy_above_hull_meV_per_atom": 0, "band_gap_eV": 3.81, "band_gap_with_spin_orbit_eV": 3.81, "magnetic_order": "none"}, "notes_on_the_results": {"notes": ["With 2% less and more volume (steps of 0.02 in ln V), and the shape and atoms relaxed, the pressure changes by +2.07 and −1.89 GPa, which is a bulk modulus of 99.0 GPa. Each 1% of volume changes a by 0.34% and c by 0.33%.", "The r²SCAN gap changes by +129 meV when squeezed and by −126 meV when stretched, so dE/d ln V is −6.37 eV and dE/dP is 64.3 meV per GPa.", "The least direct gap changes by +133 meV when squeezed and by −130 meV when stretched, so its dE/d ln V is −6.58 eV and its dE/dP is 66.4 meV per GPa."]}, "run_times": {"this_property": ["r²SCAN relaxation in a fixed cell, 5 runs (22 atoms, 128 k-points): from 11 s (1 step) to 20 s (3 steps) on 16 vCPUs (AMD EPYC), summing to 78 s.", "r²SCAN single point with band energies, 3 runs (22 atoms, 32 k-points, bands at 24 k-points): 17 to 21 s each on 4 vCPUs (AMD EPYC), summing to 55 s.", "Together these used 24 vCPU-minutes."]}}